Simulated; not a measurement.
{"formula": "Rb2TlNi2F7", "space_group": "I4/mmm", "property": "relaxed structure and formation energy", "method": {"name": "r²SCAN+U (U = 2.4 eV on Ni)", "program": "our DFT code", "known_error": "On oxides and halides with a U in our tests, it missed measured formation enthalpies by 0.03 eV per atom and volumes by 1% on average. Its competing phases and elements may have used any of our builds. Put on one zero, their energies agreed within 0.13 meV per atom in nine of ten, but about one magnetic run in fifty ended in another state."}, "notes": ["A learned potential took the relaxation's first steps, and DFT finished it. No distortion of lower symmetry was looked for, except any that an order of spins or orbitals brings, so the crystal may be unstable against one.", "The values with spin–orbit coupling rest on a further run, with no atom moved and the spins started along c. All the others leave it out. In our tests on six compounds, our DFT code and VASP differed by 0.01 eV per atom on average in the coupling's effect on the formation energy.", "The hull is built from a list of measured and predicted phases of these elements, in the same method. Most of those were relaxed by a learned potential and then loosely by DFT, which in a few left the potential's cell as it was.", "The energies of the metals with a U, and of O₂, F₂ and Cl₂, each have a shift that is fitted to measured formation enthalpies.", "In our tests on fluorides of Cr and Co, the method favoured the metal's higher valence by about 0.2 eV per metal atom, which bears on the energy above the hull.", "A label such as F1 counts that element's sites, in the structure's order.", "The formation energy is relative to bcc Rb, hcp Tl, Ni's fitted energy and F₂'s fitted energy.", "Our list of phases has no other structure of this formula, so none was compared.", "Its gap is called direct or indirect in the zone of the magnetic cell, which is twice as large as the crystal's primitive cell and folds its bands.", "In our tests on five chlorides and bromides, the gap in r²SCAN with a U was up to 1.5 eV too narrow. We have tested no fluoride, whose gap may be several eV too narrow.", "r²SCAN+U can choose the wrong magnetic order, or give one to a crystal that really has none."], "structure": {"cell": {"a": 4.092, "c": 21.898}, "sites": [["Rb", "4e", 0, 0, 0.1852], ["Tl", "2a", 0, 0, 0], ["Ni", "4e", 0, 0, 0.4063], ["F", "2b", 0, 0, 0.5], ["F", "4e", 0, 0, 0.3152], ["F", "8g", 0, 0.5, 0.0944]], "relaxed_in": "r²SCAN+U (U = 2.4 eV on Ni)", "before_relaxation": {"source": "a calculated one from the Alexandria database", "space_group": "I4/mmm", "cell": {"a": 4.149, "c": 22.158}, "sites": [["Rb", "4e", 0, 0, 0.1856], ["Tl", "2a", 0, 0, 0], ["Ni", "4e", 0, 0, 0.4061], ["F", "2b", 0, 0, 0.5], ["F", "4e", 0, 0, 0.3148], ["F", "8g", 0, 0.5, 0.0946]]}}, "values": {"formation_energy_eV_per_atom": -2.506, "energy_above_hull_meV_per_atom": 17, "band_gap_eV": 4.09, "gap_is_direct": true, "least_direct_gap_eV": 4.09, "density_g_per_cm3": 5.67, "volume_Å3_per_atom": 15.28, "magnetic_order": "antiferromagnetic", "kind_of_order_is_decided_in_this_method": true, "net_moment_μB_per_formula_unit": 0.0, "formation_energy_with_spin_orbit_eV_per_atom": -2.49, "band_gap_with_spin_orbit_eV": 4.06, "dimensions_of_bonding": 3, "is_polar": false, "nearest_neighbours_Å": {"Ni–F": 2.0, "Rb–F": 2.85, "Tl–F": 2.89}, "neighbours": {"Rb": "9 F (5 at 2.85 and 4 at 2.89 Å)", "Tl": "12 F (4 at 2.89 and 8 at 2.91 Å) [TlF₁₂ cuboctahedron]", "Ni": "6 F (1 at 2.00 and 5 at 2.05 Å) [NiF₆ octahedron]", "F1": "2 Ni at 2.05 Å (180° apart) and 4 Tl at 2.89 Å", "F2": "1 Ni at 2.00 Å and 5 Rb (1 at 2.85 and 4 at 2.89 Å)", "F3": "2 Ni at 2.05 Å (179° apart), 2 Rb at 2.85 Å and 2 Tl at 2.91 Å"}, "shortest_distances_of_other_pairs_Å": {"Rb–Ni": 3.52, "Tl–Ni": 3.55}, "lowest_mixture_of_other_formulas": [{"formula": "RbNiF3", "space_group": "Pm-3m", "share_of_atoms": 0.833, "formation_energy_eV_per_atom": -2.649, "structure_is_by_analogy": true}, {"formula": "TlF", "space_group": "Pbcm", "share_of_atoms": 0.167, "formation_energy_eV_per_atom": -1.893, "structure_is_from": "the Materials Project"}], "energy_above_that_mixture_meV_per_atom": 17}, "notes_on_the_results": {"notes": ["Through its 12 F, Tl shares faces with 4 Tl and 8 Ni, and corners with 4 Tl. Through its 6 F, Ni shares faces with 4 Tl, and corners with 5 Ni (Ni–F–Ni 179 to 180°). That count leaves out Rb.", "The RbNiF₃ in the mixture lies 2 meV per atom below a measured form, which is in space group P6_3/mmc (COD 1526766).", "Occupations of the d shells' natural orbitals, out of 1 for each spin, with U = 2.4 eV on Ni: Ni, majority 1.00 × 4, 0.99 and minority 1.00 × 3, 0.11, 0.10."]}, "run_times": {"relaxation_and_ground_state": ["The learned potential PET-OMat, first guess at the structure, which DFT may not use (12 atoms): 7 s on 4 vCPUs (AMD EPYC).", "Our DFT code, r²SCAN+U single point, 12 runs: from 8 s (12 atoms, 49 k-points, light settings) to 30 s (24 atoms, 32 k-points, spin-polarised, light settings) on 4 vCPUs (Intel Xeon), summing to 3.7 min.", "Our DFT code, r²SCAN+U single point, 3 runs (24 atoms, spin-polarised): from 8 s (36 k-points, light settings) to 16 s (100 k-points) on 16 vCPUs, summing to 39 s.", "Our DFT code, r²SCAN+U relaxation (12 atoms, 64 k-points, spin-polarised, 5 steps): 20 s on 4 vCPUs (Intel Xeon).", "Our DFT code, r²SCAN+U single point with band energies, 7 runs (24 atoms, spin-polarised): from 13 s (24 k-points, bands at 9 k-points) to 46 s (100 k-points, bands at 49 k-points) on 16 vCPUs (Intel Xeon), summing to 3.3 min.", "Our DFT code, r²SCAN+U+SOC single point with band energies (24 atoms, 24 k-points, bands at 9 k-points): 35 s on 16 vCPUs (Intel Xeon).", "Together these used 90 vCPU-minutes."]}}